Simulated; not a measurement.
{"formula": "RbKSb2S4", "space_group": "C2", "property": "Mössbauer parameters", "of": {"nucleus": "121Sb"}, "method": {"name": "r²SCAN+rVV10", "program": "dft", "known_error": "In our tests its isomer shifts missed 16 measured ones by 0.5 mm/s on average, and its quadrupole couplings missed 83 measured ones of various elements, three of them Sb's, by 10% in the median."}, "notes": ["The parameters are for atoms at rest. Velocities are for the γ ray of 37.13 keV. The coupling is eQVzz, for the ground level's tabulated quadrupole moment Q of −543 mb (Stone, IAEA, INDC(NDS)-0833, 2021). A site's number counts its element's sites in the structure's order.", "The isomer shift is against InSb, from the density at the nucleus by a straight line that is fitted to the measured shifts of 16 sites. In our tests that line put InSb itself at +0.47 mm/s, and not at zero. How well it ranks similar crystals hasn't been tested.", "Spin–orbit coupling is left out, which can move the gradients at and beside Sb. In our tests it moved some heavy elements' by next to nothing, and Bi's in Bi₂Se₃ by over half.", "The remaining notes are on the crystal's structure and ground state.", "The gap in r²SCAN+rVV10 is typically 20 to 30% too narrow, by our tests."], "structure": {"cell": {"a": 8.987, "b": 9.176, "c": 6.865, "beta": 121.41}, "sites": [["Rb", "2a", 0, 0, 0], ["K", "2b", 0, 0.7151, 0.5], ["Sb", "2a", 0, 0.4516, 0], ["Sb", "2b", 0, 0.2652, 0.5], ["S", "4c", 0.1989, 0.4299, 0.4675], ["S", "4c", 0.2003, 0.2869, 0.9709]], "relaxed_in": "r²SCAN+rVV10", "starting_structure": "a calculated one from the Open Quantum Materials Database"}, "values": {"sites": {"Sb1": {"isomer_shift_mm_per_s": -3.94, "quadrupole_coupling_mm_per_s": 11.38, "Vzz_1e21_V_per_m2": -26.0, "asymmetry": 0.71, "Vzz_axis": "along b"}, "Sb2": {"isomer_shift_mm_per_s": -3.99, "quadrupole_coupling_mm_per_s": 11.32, "Vzz_1e21_V_per_m2": -25.8, "asymmetry": 0.73, "Vzz_axis": "along b"}}, "mean_isomer_shift_mm_per_s": -3.96}, "ground_state": {"method": "r²SCAN+rVV10", "program": "dft", "energy_above_hull_meV_per_atom": 12, "magnetic_order": "none"}, "notes_on_the_results": {"notes": ["By Löwdin's projections, Sb1's valence shell holds 1.78 s and 2.50 p electrons, of which the p orbital along the axis of Vzz holds 1.01 electrons, and the two across it 0.74 each on average; Sb2's valence shell holds 1.78 s and 2.49 p electrons, of which the p orbital along the axis of Vzz holds 1.01 electrons, and the two across it 0.74 each on average. These counts move charge from anions to cations, so they compare only between sites with like neighbours, and to about 0.03 electron. In our tests such counts followed large changes of a gradient, but not always those of about 10%. In a few test crystals an s electron was worth about −19 mm/s of shift, and a p electron +1."]}, "run_times": {"this_property": ["r²SCAN+rVV10 single point with electric field gradients (8 atoms, 175 k-points): 43 s on 4 vCPUs (Intel Xeon).", "r²SCAN+rVV10 single point (8 atoms, 175 k-points): 34 s on 4 vCPUs (Intel Xeon).", "Together these used 5.1 vCPU-minutes."]}}